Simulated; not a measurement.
{"formula": "Cu2CdGeTe2S2", "space_group": "C2", "property": "large polarons", "method": {"name": "r²SCAN, by Fröhlich's model and Feynman's solution of it, from the band masses, the Born charges and the vibrations at Γ", "program": "dft", "known_error": "In our tests on six simple semiconductors and halides, the electrons' coupling lay within 20% of the value that follows from measurements in five (listed by Devreese, arXiv:cond-mat/0004497) and was half of it in CuCl (whose measured phonon we took from memory), and holes, edges of d or f bands and compounds of Pb, Bi or Po weren't tested."}, "notes": ["Spin–orbit coupling is left out. Where an edge is made of the levels of Te, other than s levels, it can change that carrier's mass severalfold, and the other values change with the mass.", "Masses are in electron masses, at the polar phonons' energy from each band edge, and α is the Fröhlich coupling. The model leaves out short-range forces, which can trap a carrier whatever its α.", "The remaining notes are on the crystal's structure and ground state.", "r²SCAN puts Cu's and Ag's filled d levels too high, so such a compound's gap is typically 0.6 to 1.1 eV too narrow, and can close."], "caution": "Some of these results are doubtful; see the notes after them.", "values": {"electron_frohlich_coupling": 0.125, "electron_polaron_binding_meV": 3.2, "electron_polaron_mass_m_e": 0.094, "hole_frohlich_coupling": 0.279, "hole_polaron_binding_meV": 7.0, "hole_polaron_mass_m_e": 0.38, "mean_longitudinal_polar_phonon_meV": 25}, "structure": {"cell": {"a": 12.505, "b": 5.831, "c": 5.839, "beta": 116.08}, "sites": [["Cu", "4c", 0.2502, 0, 0.3031], ["Cd", "2a", 0, 0.479, 0], ["Ge", "2b", 0, 0.0397, 0.5], ["Te", "4c", 0.142, 0.7794, 0.8721], ["S", "4c", 0.1306, 0.2427, 0.3984]], "relaxed_in": "r²SCAN", "starting_structure": "a calculated one from the Open Quantum Materials Database"}, "ground_state": {"method": "r²SCAN", "program": "dft", "energy_above_hull_meV_per_atom": 41, "magnetic_order": "none"}, "notes_on_the_results": {"notes": ["ε∞ is 11.31 and ε₀ is 14.1, and 1/ε∞ − 1/ε₀, as a mean over directions, is 0.0176. The longitudinal polar modes that screen most lie between 11 and 42 meV. One mean stands for them only roughly.", "Electrons, at Γ: the conductivity mass is 0.092, and α uses ⟨√m⟩² = 0.088. Summed over the polar modes, α is 0.13, and with a mean phonon of 25 meV the length √(ħ/2mω) is 41.6 Å. The polaron is bound by 3.2 meV, and its mass is 0.094.", "Holes, at Γ: the conductivity mass is 0.35, and α uses ⟨√m⟩² = 0.42. Summed over the polar modes, α is 0.28, and with a mean phonon of 25 meV the length √(ħ/2mω) is 19.2 Å. The polaron is bound by 7.0 meV, and its mass is 0.38. With the band's anisotropy, the coupling adds to the polaron's mass, to first order, as α = 0.39 would in a round band. By direction and band, the masses run from about 0.085 to 2.1 or more, so one mass stands for them only roughly.", "Each band within 0.12 eV of an edge is calculated out to 0.4 Å⁻¹ from it, and interpolated smoothly between the calculated directions. The conductivity mass is from the carriers' mean squared speed in those bands, by Boltzmann's weights. Their kT is set to two fifths of the phonons' energy, so that a parabolic band's current would be carried at that energy.", "For the coupling and the range of masses, a band is taken as a parabola in each direction, which understates α and the polaron's mass where it flattens further out. Where it doesn't reach the phonons' energy, the parabola is fitted where it comes nearest to that, and is rough. In the coupling, a split-off band counts by its Boltzmann factor at 300 K, or is left out if it's over 0.04 eV away and flat in some direction. A polaron's mass is the conductivity mass times the factor that Feynman's whole solution gives for the ellipsoid that best fits its band.", "With so narrow a calculated gap, ε∞ and a light band's mass can be far off, and the polarons' values with them."]}, "run_times": {"this_property": ["r²SCAN DFPT Γ-point phonons, permittivity and Born charges with their ground state (8 atoms, 200 k-points, further k-points of its own for the field's response): 2.8 min on 16 vCPUs (AMD EPYC).", "r²SCAN single point with band energies (8 atoms, 128 k-points, bands at 105 k-points): 33 s on 4 vCPUs (AMD EPYC).", "Together these used 47 vCPU-minutes."]}}